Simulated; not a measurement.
{"formula": "CsAuHg", "space_group": "Pmma", "property": "band gap", "method": {"name": "HSE06, without phonons or spin–orbit coupling", "program": "dft", "known_error": "In our tests HSE06 closed several narrow gaps, of up to 0.3 eV, and an optical one of 0.75 eV. A zero can also be false where the real crystal has a lower symmetry."}, "structure": {"cell": {"a": 5.375, "b": 5.475, "c": 7.619}, "sites": [["Cs", "2e", 0.25, 0, 0.2546], ["Au", "2b", 0, 0.5, 0], ["Hg", "2f", 0.25, 0.5, 0.6481]], "relaxed_in": "r²SCAN", "starting_structure": "a calculated one, made by putting other elements into a structure from the Materials Project or the Crystallography Open Database and relaxing it with the learned potential PET-OMat"}, "values": {"band_gap_eV": 0.0, "band_gap_with_spin_orbit_eV": null}, "ground_state": {"method": "r²SCAN", "program": "dft", "energy_above_hull_meV_per_atom": 21, "band_gap_eV": 0.0, "band_gap_with_spin_orbit_eV": 0.0, "magnetic_order": "none"}, "notes_on_the_results": {"notes": ["HSE06 with spin–orbit coupling wasn't run, since so plain a metal would have no gap with it either.", "The remaining notes are on the crystal's structure and ground state.", "The crystal lies 21 meV per atom above another structure of this formula, one built by analogy with a form of KAuHg, in space group C2/m."]}, "run_times": {"this_property": ["HSE06 single point with band energies (6 atoms, 64 k-points, bands at 7 k-points): 11 s on 16 vCPUs (AMD EPYC)."]}}